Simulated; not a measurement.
{"formula": "CaMg3Ir", "space_group": "P2_1/m", "property": "orbital make-up of the electronic states", "method": {"name": "r²SCAN, with Löwdin's projections of the states", "program": "our DFT code", "known_error": "In our tests on 61 crystals, our DFT code and VASP agreed within 0.05 eV on a centre and 1 point on a share nine times in ten, but another choice of orbitals often changes a share by 10 to 60% of itself, and typically moves a centre by 0.1 eV, or by 0.3 for an early metal's d and 0.7 for a metal's p."}, "notes": ["Our DFT code projects the states on free atoms' orbitals, made orthogonal by Löwdin's method, and our own script averages over energy, so counts and shares are approximate.", "A shell's centre is the mean energy of the middle 80% of its filled states, over all its element's atoms, and its marks are the means around their 10% and 90% points. Its count includes its share of the bonds, so a formally empty shell has one too.", "Energies are from the Fermi level, and states are counted down to −12 eV. A shell may have gaps between its marks, so its centre is a mean and needn't be a level. Weight in a distant band can pull a mark far out, and the centre too.", "Densities of states are of both spins, and are converged to about 5%, except beside narrow peaks and in dips. Those at the Fermi level are averaged over about 0.1 eV, so beside a steep edge they take in its tail.", "The empty d shell of Ca is projected on for the shares, and not for the counts.", "The d shell of Ca is wide enough to take in part of the neighbours' states, so its weight at the Fermi level can be too high.", "These states are calculated without spin–orbit coupling, which would split Ir 5d."], "caution": "Some of these results are doubtful; see the notes after them.", "values": {"filled_shells": {"Ir 5d": {"electrons_per_atom": 8.8, "centre_eV": -2.03, "lower_mark_eV": -3.0, "upper_mark_eV": -0.9}}, "states_at_the_fermi_level_per_eV_per_atom": 0.38, "mean_states_per_eV_per_atom_in_ranges_from_the_fermi_level": {"−1.5 to 0 eV": 0.59, "−0.3 to 0 eV": 0.45, "0 to 0.3 eV": 0.4, "0 to 1.5 eV": 0.47}, "shares_at_the_fermi_level_percent": {"Ir 5d": 19, "Ca 3d": 15, "the rest": 65}, "states_at_the_fermi_level_per_eV_per_atom_of_its_element": {"Ca 3d": 0.29, "Ir 5d": 0.37}}, "structure": {"cell": {"a": 5.591, "b": 5.975, "c": 7.215, "beta": 109.77}, "sites": [["Ca", "2e", 0.0888, 0.25, 0.3998], ["Mg", "2e", 0.0245, 0.25, 0.8722], ["Mg", "4f", 0.4873, 0.0011, 0.2129], ["Ir", "2e", 0.6491, 0.25, 0.5378]], "relaxed_in": "r²SCAN", "starting_structure": "a calculated one from the Alexandria database"}, "ground_state": {"method": "r²SCAN", "program": "our DFT code", "energy_above_hull_meV_per_atom": 98, "magnetic_order": "none"}, "notes_on_the_results": {"notes": ["Within 1.5 eV of the Fermi level the density of states, per eV and atom and averaged over about 0.1 eV, is highest (0.85) at −1.20 eV. Within 1.5 eV of the Fermi level it is lowest (0.36) at +0.05 eV.", "The rest of the states lies in shells that aren't named, such as most elements' outer s, or in no orbital, as between the atoms. At the Fermi level it is so large that the named shells are a poor description. Most metals' empty p shells aren't projected on, so their neighbours' counts and shares take in part of that weight."]}, "run_times": {"this_property": ["Our DFT code, r²SCAN single point with density of states, 2 runs (10 atoms, 252 k-points, 1,430-point k-mesh for the density of states): 32 to 47 s each on 16 vCPUs.", "Of these, the runs added for the analysis of the shells (methods run: r²SCAN) used 13 vCPU-minutes.", "Of these, the runs added for the analysis of the Fermi level (methods run: r²SCAN) used 8.5 vCPU-minutes.", "A calculation may also rest on runs that weren't added for it."]}}